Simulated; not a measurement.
{"formula": "AgTcO4Br", "space_group": "C2/m", "property": "band gap", "method": {"name": "HSE06, without phonons or spin–orbit coupling, but for the values that name the coupling", "program": "dft", "known_error": "In our tests on nine compounds of Cu with an early transition metal, HSE06 was usually too wide, by 0.3 eV on average, and in two such oxides of Ag it was within 0.25."}, "notes": ["HSE06's band edges were sought on its k-mesh, at points where the ground state's bands lie at or near their edges, and where its own levels pointed to a narrower gap. So a place that symmetry doesn't fix is usually taken from those bands, and is only rough.", "Coordinates of k are in the reciprocal axes of the conventional cell."], "values": {"band_gap_eV": 1.43, "gap_type": "indirect", "valence_top_at": "near k = (0.62, 0, 0.31)", "conduction_bottom_at": "zone-boundary point k = (0.5, 0.5, −0.5)", "least_direct_gap_eV": 1.57, "least_direct_gap_at": "zone-boundary point k = (0, 0, 0.5)", "band_gap_with_spin_orbit_eV": 1.42}, "structure": {"cell": {"a": 12.577, "b": 7.134, "c": 6.068, "beta": 103.74}, "sites": [["Ag", "4i", 0.1692, 0, 0.1234], ["Tc", "4i", 0.3644, 0, 0.7395], ["O", "4i", 0.2925, 0, 0.4616], ["O", "4i", 0.4993, 0, 0.7485], ["O", "8j", 0.17, 0.3028, 0.1257], ["Br", "4i", 0.0463, 0, 0.7131]], "relaxed_in": "r²SCAN", "starting_structure": "a calculated one from the Alexandria database"}, "ground_state": {"method": "r²SCAN", "program": "dft", "energy_above_hull_meV_per_atom": 38, "band_gap_eV": 0.84, "magnetic_order": "none"}, "notes_on_the_results": {"notes": ["The gap with spin–orbit coupling is HSE06's, less the 0.01 eV that the coupling takes from the gap in r²SCAN on this structure."]}, "run_times": {"this_property": ["HSE06 single point with band energies (14 atoms, 60 k-points, bands at 6 k-points): 36 s on 16 vCPUs (Intel Xeon).", "r²SCAN+SOC single point with band energies (14 atoms, 60 k-points, with a search for the band edges over many further k-points): 31 s on 16 vCPUs (Intel Xeon).", "Together these used 18 vCPU-minutes.", "Of these, the runs added for a study of the band edges with spin–orbit coupling (methods run: r²SCAN+SOC) used 8.3 vCPU-minutes.", "A calculation may also rest on runs that weren't added for it."]}}